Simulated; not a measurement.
{"formula": "Ba2AgIn4Sn3", "space_group": "P-4m2", "property": "electric field gradients and quadrupole couplings", "method": {"name": "r²SCAN", "program": "dft", "known_error": "In our tests on 74 crystals, 83 quadrupole couplings of various elements lay typically 10% from the measured ones, and within 25% four times in five, though small ones can be far off."}, "notes": ["The gradients are for atoms at rest. Vzz is the tensor's principal value of largest size. A coupling is the size of eQVzz/h, for the isotope's tabulated quadrupole moment Q (Stone, IAEA, INDC(NDS)-0833, 2021). A site's number counts its element's sites in the structure's order.", "Spin–orbit coupling is left out, which can move the gradients at and beside In and Sn. In our tests it moved some heavy elements' by next to nothing, and Bi's in Bi₂Se₃ by over half.", "The remaining notes are on the crystal's structure and ground state.", "r²SCAN puts grey tin, the reference for Sn, about 0.1 eV per atom too far below white tin, the metal (against the real difference in Mehl et al., arXiv:2010.07168). So a metal's formation energy can be about 0.1 eV too high for each Sn atom, as our fit to measured intermetallics also finds, with a wide scatter. That changes its energy above the hull only where elemental Sn is a competing phase."], "caution": "Some of these results are doubtful; see the notes after them.", "values": {"sites": {"Ba": {"Vzz_1e21_V_per_m2": -2.52, "asymmetry": 0.18, "isotope": "137Ba", "quadrupole_coupling_size_MHz": 14.4, "highest_NQR_line_MHz": 7.22}, "Ag": {"Vzz_1e21_V_per_m2": -5.37, "asymmetry": 0.0}, "In1": {"Vzz_1e21_V_per_m2": -5.62, "asymmetry": 0.0, "Vzz_axis": "along c", "isotope": "115In", "quadrupole_coupling_size_MHz": 105, "highest_NQR_line_MHz": 17.5}, "In2": {"Vzz_1e21_V_per_m2": -6.11, "asymmetry": 0.0, "Vzz_axis": "along c", "isotope": "115In", "quadrupole_coupling_size_MHz": 114, "highest_NQR_line_MHz": 19.0}, "In3": {"Vzz_1e21_V_per_m2": -6.04, "asymmetry": 0.13, "Vzz_axis": "at right angles to c", "isotope": "115In", "quadrupole_coupling_size_MHz": 113, "highest_NQR_line_MHz": 18.8}, "Sn1": {"Vzz_1e21_V_per_m2": -16.7, "asymmetry": 0.0}, "Sn2": {"Vzz_1e21_V_per_m2": -1.19, "asymmetry": 0.03}}}, "structure": {"cell": {"a": 5.127, "c": 11.557}, "sites": [["Ba", "2g", 0, 0.5, 0.2389], ["Ag", "1a", 0, 0, 0], ["In", "1c", 0.5, 0.5, 0.5], ["In", "1d", 0, 0, 0.5], ["In", "2g", 0, 0.5, 0.8807], ["Sn", "1b", 0.5, 0.5, 0], ["Sn", "2g", 0, 0.5, 0.6324]], "relaxed_in": "r²SCAN", "starting_structure": "a calculated one from the Alexandria database"}, "ground_state": {"method": "r²SCAN", "program": "dft", "energy_above_hull_meV_per_atom": 59, "magnetic_order": "none"}, "notes_on_the_results": {"notes": ["By Löwdin's projections, In1's p orbital along the axis of Vzz holds 0.71 electrons, and the two across it 0.58 each on average; In2's p orbital along the axis of Vzz holds 0.69 electrons, and the two across it 0.58 each on average; In3's p orbital along the axis of Vzz holds 0.91 electrons, and the two across it 0.68 each on average. These counts move charge from anions to cations, so they compare only between sites with like neighbours, and to about 0.03 electron. In our tests such counts followed large changes of a gradient, but not always those of about 10%.", "At Ba, Ag, Sn1 and Sn2, a coarser mesh of k-points may change the gradient by up to a quarter, or by 0.04 × 10²¹ V/m² where it is small."]}, "run_times": {"this_property": ["r²SCAN single point with electric field gradients, 2 runs (10 atoms): 33 s (648 k-points) and 34 s (1,280 k-points) on 16 vCPUs.", "r²SCAN single point (10 atoms, 294 k-points): 47 s on 4 vCPUs (AMD EPYC).", "Together these used 21 vCPU-minutes."]}}